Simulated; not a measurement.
{"step": "SiHCl3* → SiCl3* + H*", "covered_by": "I*, 8 in the cell, or 5.9 a nm²", "face": "Mo₃Si(110)", "about": "Part of a network of reactions for the thermal atomic layer deposition of Mo3Si on itself. The slab was cut from the crystal at rev-vdW-DF2's lattice (a = 4.891 Å), and is 6.7 Å thick, with its lowest 44% of atoms held and Si outermost. In rev-vdW-DF2 it had the lowest surface energy of 15 endings of 5 low-index faces that aren't polar, each in its smallest cell, at chemical potentials midway between those of the film's equilibria with its two neighbouring solids. In rev-vdW-DF2's tests of this slab with Cl, CO and an adatom, a finer k-mesh than the energies' moved an energy of adsorption by up to 0.008 eV (0.5%), a wider cell (where the site was the same) by 0.005 eV (0.3%), and more held layers by 0.05 eV (3.1%), where the percentages are of those energies' mean size.", "method": "Plane-wave PAW DFT in our DFT code. rev-vdW-DF2 made the structures and vibrations, from starts that learned potentials proposed, and r²SCAN+rVV10, optB88-vdW and RPBE are single points on those structures. optB88-vdW is close kin to rev-vdW-DF2, so their agreement shows little. RPBE has no dispersion, so it binds large fragments too weakly, to the slab and to each other. A star marks what is adsorbed. Energies are electronic, with no zero-point energy unless they say so. PET-MAD ran with D3 dispersion. The slab is Mo48Si24, with its lowest 32 atoms held, in a cell of 1.35 nm² by 27.5 Å, with a dipole correction. Its k-mesh is 2×2 shifted for structures and 3×3 shifted for energies, which are extrapolated from a Gaussian smearing of 0.2 eV. Each energy had a search for lower electronic states. rev-vdW-DF2's also tested for a magnet, and the other methods have spin only where it found one. In a bond or a structure the slab's atoms are marked (s) and the layer's (l), and z is from the slab's highest atom under the layer alone. Atoms count as bonded within 1.22 times the sum of their covalent radii plus 0.1 Å, and hollows of different stacking aren't told apart. Wavenumbers are with the slab held still, so by the reduced mass the stretch of a bond to one of its atoms is too low, by up to about half where that atom is much the lighter. The layer is held still too, so the stretch of a heavy atom's bond to one of its light atoms can be several times too low. The layer's copies are spectators, and whatever the equation names is added to them. Every structure has that same count, which stay whole on the slab but are arranged anew, and its energy is taken against the layer alone, as its own search arranged it, which needn't be the lowest way. What is added can squeeze the spectators into the rest of a small cell, which can cost more than on a wide face at this coverage. Only a metal atom that is added, bare or in a complex, may bond to spectators, and not if one of its ligands is their like. Any other bond to one counts as another species, and so as another step. Whether such a layer would form, or last at a process's temperature, isn't tested here. Each reactant and product is at its lowest found, in a cell of its own with the whole layer. But SiHCl3* was sought by landing the free molecule, so a lower form may lie behind a barrier. A path may pass through such a form, and the values still count from the given one.", "the_layer_alone_in_rev-vdW-DF2": {"copies_by_their_bonds": {"I to 1 Mo and 1 Si": 8}}, "search": "The learned potential PET-MAD began 18 scans and 40 guesses with the bonds half made, tried tops in 176 further arrangements of the spectators, and refined the lowest. DFT tried 2 of its lowest paths, and a lower one may exist. Moves between sites, of the spectators too, are taken to be faster than the step.", "known_errors": ["Against 15 barriers of small molecules on Ru, Rh, Ir and NiAl, derived from measurements (three are those of functionals that match molecular beams, one of them RPBE), the mean absolute error was 0.41 eV (46% of the mean size) in rev-vdW-DF2, 0.50 (55%) in r²SCAN+rVV10, 0.35 (39%) in optB88-vdW and 0.16 (18%) in RPBE. On average rev-vdW-DF2 put the 7 from the gas 0.56 eV (77%) too low, the 5 splittings on the surface 0.29 eV (31%) too low and the 3 recombinations 0.28 eV (22%) too high. In rev-vdW-DF2, 29 differences between them of over 0.2 eV (0.87 on average) were 58% off, and 86% had the right sign. So rev-vdW-DF2 missed our pass mark (0.2 eV and 25%, with differences under 50% off and 85% right in sign). RPBE met it. Trends between faces are barely tested. No measured case had a halogen, a precursor or a large ligand, or was on Mo or a silicide.", "That check is of clean faces. Among spectators only two values were checked, water's binding among O on Ru and CO's barrier to burning among O on Rh (with 0.44 of a layer, against the measured 0.5), and the mean absolute error was 0.18 eV (20% of the mean size) in rev-vdW-DF2, 0.33 (37%) in r²SCAN+rVV10, 0.18 (21%) in optB88-vdW and 0.27 (30%) in RPBE. These are too few for a pass.", "A lower arrangement may exist. A fragment that is no step's reactant has seldom had such a start.", "Of 161 random states and tops on covered faces, a search twice as long from another seed found one lower by over 0.1 eV for 29 (18%), by 1.12 eV at most, and only a higher one for 25. It found one for 1 of the 2 that had none.", "In 14 random cases with no spin in the narrower cells, VASP's r²SCAN+rVV10 gave the saddles' heights over their two ends within 0.008 eV of this program's on average (1.0% of their mean size), and 0.04 eV at worst."], "outcome": "The top is a saddle that was converged on DFT's forces, with a negative curvature along its mode. DFT relaxations from its two sides gave the structures before and after it. Those could stop at 0.05 eV/Å, so either may be a shelf and no true minimum.", "top_above_the_reactants_eV": {"covered": {"rev-vdW-DF2": 1.61, "r²SCAN+rVV10": 1.78, "optB88-vdW": 1.71, "RPBE": 2.72, "range": "1.11 eV, 57% of their mean size (0.17 eV without RPBE)"}, "clean": {"rev-vdW-DF2": -0.01, "r²SCAN+rVV10": -0.01, "optB88-vdW": 0.02, "RPBE": 0.09}}, "top_above_the_free_molecule_eV": {"covered": {"rev-vdW-DF2": 1.31, "r²SCAN+rVV10": 1.45, "optB88-vdW": 1.29, "RPBE": 2.88, "range": "1.59 eV, 92% of their mean size (0.16 eV without RPBE)", "signs": "agree"}, "clean": {"rev-vdW-DF2": -0.49, "r²SCAN+rVV10": -0.53, "optB88-vdW": -0.54, "RPBE": 0.29}}, "rise_of_the_top_from_the_clean_face_eV": {"rev-vdW-DF2": 1.81, "r²SCAN+rVV10": 1.98, "optB88-vdW": 1.83, "RPBE": 2.59, "range": "0.78 eV, 38% of their mean size (0.17 eV without RPBE)", "signs": "agree"}, "rates": {"about": "By transition-state theory, at kT/h over the highest in free energy of the top and the two sides, with no tunnelling, diffusion or count of equivalent paths. Where two fragments meet, a constant is per site, and is to be multiplied by both coverages. The adsorbate's atoms vibrate harmonically on a rigid slab, with imaginary modes and those under 50 cm⁻¹ raised to that, which understates the entropy of what is loosely bound. They leave out the layer's own vibrations and the entropy of its arrangements. The products apart have no energy here, so no rise to them is counted.", "°C": [200, 300, 400], "forward": {"rev-vdW-DF2_zero_point_change_to_the_top_eV": -0.06, "rev-vdW-DF2_prefactor_over_the_top_at_300_°C_per_s": "3.0e+11", "log10_rate_constant_per_s": {"rev-vdW-DF2": [-5.0, -2.1, -0.1], "r²SCAN+rVV10": [-6.9, -3.6, -1.4], "optB88-vdW": [-6.1, -3.0, -0.8], "RPBE": [-16.9, -11.9, -8.4], "range": [11.9, 9.8, 8.3], "range_without_RPBE": [1.9, 1.5, 1.3]}}, "from_the_gas": {"about": "Of an ideal gas that is trapped at every collision, and then either leaves or takes this step, on 15 sites a nm². It assumes a free way to where the path begins, which may be a ready hole in the layer, so the real chance may be orders of magnitude lower.", "collisions_per_site_and_s_at_10_Pa": [6900.0, 6300.0, 5800.0], "log10_chance_per_collision_if_the_way_in_is_free": {"rev-vdW-DF2": [-18.4, -15.9, -14.1], "r²SCAN+rVV10": [-19.9, -17.1, -15.1], "optB88-vdW": [-18.2, -15.7, -13.9], "RPBE": [-35.1, -29.7, -25.8], "range": [16.9, 14.0, 11.9], "range_without_RPBE": [1.7, 1.4, 1.2]}}}, "in_rev-vdW-DF2": {"apart": {"SiHCl3*": "it lies clear of the slab", "H*": "H to 3 Mo"}, "along_the_path": {"before": {"eV_against_the_top_on_the_structures_mesh": -0.28, "parting_Si2–H3_Å": 1.49, "bonded": "it lies clear of the slab"}, "top": {"eV_against_the_top_on_the_structures_mesh": 0.0, "parting_Si2–H3_Å": 1.63, "bonded": "Si to 1 Mo; H to 1 Mo"}, "after": {"eV_against_the_top_on_the_structures_mesh": -0.33, "parting_Si2–H3_Å": 2.43, "bonded": "Si to 1 Mo; H to 2 Mo"}}, "at_the_top": {"bonds_to_the_slab_Å": {"Si2–Mo(s)": [3.02], "H3–Mo(s)": [1.86]}, "own_bonds_Å": {"Cl1–Si2": 2.07, "Si2–H3": 1.63, "Si2–Cl4": 2.05, "Si2–Cl5": 2.06}, "bader_charge_e": -0.22, "bader_charges_e": {"Cl1": -0.73, "Si2": 2.53, "H3": -0.56, "Cl4": -0.74, "Cl5": -0.72}, "work_function_eV": {"the_layer_alone": 4.83, "with_it": 5.04}, "wavenumbers_cm-1": "131i 33 72 84 98 108 164 183 193 356 379 522 544 921 1607", "to_the_nearest_spectators_Å": ["Cl4–I(l) 3.31", "Cl5–I(l) 3.51", "Cl1–I(l) 3.60"], "structure_Å": "Cl1 0.00 0.00 3.24; Si2 -1.21 -1.57 2.63; H3 -0.68 -2.36 1.31; Cl4 -3.13 -1.11 3.17; Cl5 -0.74 -3.13 3.90; Mo(s) -1.18 -1.77 -0.38; I(l) -5.76 0.68 2.24; I(l) 1.64 -4.84 1.95; I(l) -2.46 2.34 2.04"}}, "notes": ["SiHCl3* is bound differently on the clean face (H to 1 Mo), so the two faces' values are of unlike states.", "On the clean face, the saddle's mode hardly changes the reacting Si–H distance, so it's mainly another motion, such as a turn, a slide or an approach to the slab.", "In RPBE the reactant lies above the free molecule at this structure, so barriers and rates from that state mean little there."], "run_times": ["a search for a fragment's layers with the learned potential PET-MAD (84 atoms): 1,198 s on 16 vCPUs (AMD EPYC).", "anneals by molecular dynamics, and relaxations with a learned potential, and not DFT (80 atoms): 90 s on one shared H100.", "relaxations with a learned potential, and not DFT (80 atoms): 1 s on one shared H100.", "rev-vdW-DF2 relaxation of a slab in our DFT code, 4 runs (80 atoms): 91 to 245 s each on 16 vCPUs (AMD EPYC, Intel Xeon).", "rev-vdW-DF2 single point on a slab in our DFT code, with a search for lower electronic states, 4 runs (80 to 85 atoms): 63 to 412 s each on 16 vCPUs (AMD EPYC, Intel Xeon).", "a search for a fragment's poses with the learned potential PET-MAD (77 atoms): 608 s on 16 vCPUs (AMD EPYC).", "a search for a step's saddles with the learned potential PET-MAD, 2 runs (77 to 85 atoms): 892 to 2,208 s each on 16 vCPUs (AMD EPYC, Intel Xeon).", "a search for a fragment's poses among spectators with the learned potential PET-MAD (85 atoms): 361 s on 16 vCPUs (AMD EPYC).", "rev-vdW-DF2 search for a saddle and its ends in our DFT code, with the learned potential PET-MAD choosing the steps (85 atoms): 1,107 s on 16 vCPUs (AMD EPYC).", "r²SCAN+rVV10 single point on a slab in our DFT code, with a search for lower electronic states, 2 runs (80 to 85 atoms): 249 to 301 s each on 16 vCPUs (AMD EPYC, Intel Xeon).", "optB88-vdW single point on a slab in our DFT code, with a search for lower electronic states, 2 runs (80 to 85 atoms): 54 to 215 s each on 16 vCPUs (AMD EPYC, Intel Xeon).", "RPBE single point on a slab in our DFT code, with a search for lower electronic states, 2 runs (80 to 85 atoms): 48 to 171 s each on 16 vCPUs (AMD EPYC, Intel Xeon).", "rev-vdW-DF2 force constants of an adsorbate by finite differences in our DFT code (85 atoms): 601 s on 16 vCPUs (AMD EPYC)."]}